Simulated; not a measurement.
{"formula": "MgCu4In", "space_group": "F-43m", "property": "surface energy and work function", "of": {"face": "(1 1 1)", "terminations": ["In, with Cu at 0.51 Å beneath it as cut", "3 Cu, with Mg at 1.51 Å beneath it as cut"]}, "method": {"name": "r²SCAN on a slab", "program": "dft", "known_error": "In our r²SCAN tests, work functions were 0.2 eV too low on average and up to 0.7 (37 faces of 16 crystals), and five elements' mean surface energies within 21% of measurement; compounds' are untested."}, "notes": ["The surface stress is rough: in our test on one face of a metal, it went from 0.8 to 1.9 N/m with the mesh and the thickness.", "The cut breaks 28.4 Cu–In (2.90 Å), 14.2 Cu–Cu (2.48 Å), 14.2 Mg–Cu (2.90 Å) and 4.7 Mg–In (3.03 Å) bonds per nm², for the two new faces together.", "The slab's two sides differ, so its energy and stress are their means, and any pair of numbers is in the order of the terminations.", "The slab is bare and stoichiometric. A learned potential (PET-OMat) chose its cut and starting positions, from which r²SCAN relaxed it, with its middle held. A reconstruction may have been missed, and no other thickness was tried."], "structure": {"cell": {"a": 6.987}, "sites": [["Mg", "4a", 0, 0, 0], ["Cu", "16e", 0.6253, 0.6253, 0.6253], ["In", "4c", 0.25, 0.25, 0.25]], "relaxed_in": "r²SCAN", "starting_structure": "a calculated one from the Materials Project", "slab": {"atoms": 24, "thickness_A": 16.1, "surface_cell": {"a": 4.94, "b": 4.94, "gamma": 120.0}}}, "values": {"mean_surface_energy_J_per_m2": 1.37, "work_function_eV": [4.46, 4.55], "mean_tensile_surface_stress_averaged_over_directions_N_per_m": 0.3, "outer_atoms_move_out_from_slab_middle_A": [{"In": -0.13}, {"Cu": -0.11}]}, "ground_state": {"method": "r²SCAN", "program": "dft", "energy_above_hull_meV_per_atom": 0, "magnetic_order": "none"}, "notes_on_the_results": {"notes": ["Another cut of this face gives 1.35 J/m², as the mean of its two sides."]}, "run_times": {"this_property": ["The learned potential PET-OMat, first guess at the structure, which DFT may not use (6 atoms): 13 s on 4 vCPUs (AMD EPYC).", "The learned potential PET-OMat, screening and relaxations of candidate slabs, 3 runs (at most 112 atoms): from 41 s (1 face) to 3.0 min (7 faces) on 16 vCPUs, summing to 4.6 min.", "r²SCAN relaxation in a fixed cell, 6 runs (cell with vacuum, 4 steps): from 27 s (24 atoms, 64 k-points) to 75 s (30 atoms, 48 k-points) on 16 vCPUs (AMD EPYC), summing to 5.1 min.", "r²SCAN single point, 7 runs: from 29 s (24 atoms, 121 k-points, cell with vacuum) to 86 s (30 atoms, 88 k-points, cell with vacuum) on 16 vCPUs (AMD EPYC), summing to 6.1 min.", "r²SCAN single point, 3 runs (6 atoms): from 92 s (2,057 k-points) to 3.1 min (2,376 k-points) on 4 vCPUs (AMD EPYC), summing to 6.2 min.", "Together these used 4.6 vCPU-hours.", "These runs were for 6 cuts of its faces together."]}}